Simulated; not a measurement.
{"formula": "Ag3RhF6", "space_group": "C2/m", "property": "electric field gradients and quadrupole couplings", "method": {"name": "r²SCAN", "program": "dft", "known_error": "In our tests on 74 crystals, 83 quadrupole couplings of various elements lay typically 10% from the measured ones, and within 25% four times in five, though small ones can be far off."}, "notes": ["The gradients are for atoms at rest. Vzz is the tensor's principal value of largest size. A site's number counts its element's sites in the structure's order.", "The remaining notes are on the crystal's structure and ground state.", "r²SCAN puts Cu's and Ag's filled d levels too high, so such a compound's gap is typically 1 to 2 eV too narrow, and can close."], "values": {"sites": {"Ag1": {"Vzz_1e21_V_per_m2": -5.07, "asymmetry": 0.78, "Vzz_axis": "at 44° to its shortest bond (to F)"}, "Ag2": {"Vzz_1e21_V_per_m2": -6.07, "asymmetry": 0.4, "Vzz_axis": "along c (towards a neighbouring F)"}, "Rh": {"Vzz_1e21_V_per_m2": -2.04, "asymmetry": 0.74}, "F1": {"Vzz_1e21_V_per_m2": 12.0, "asymmetry": 0.74}, "F2": {"Vzz_1e21_V_per_m2": 13.3, "asymmetry": 0.31}}}, "structure": {"cell": {"a": 9.746, "b": 5.559, "c": 6.318, "beta": 126.3}, "sites": [["Ag", "2a", 0, 0, 0], ["Ag", "4i", 0.3005, 0, 0.8139], ["Rh", "2d", 0, 0.5, 0.5], ["F", "4i", 0.2717, 0, 0.4261], ["F", "8j", 0.0796, 0.2585, 0.7804]], "relaxed_in": "r²SCAN", "starting_structure": "a calculated one from the Alexandria database"}, "ground_state": {"method": "r²SCAN", "program": "dft", "energy_above_hull_meV_per_atom": 0, "magnetic_order": "none"}, "notes_on_the_results": {"notes": ["By Löwdin's projections, Ag1's d orbitals hold 9.92 electrons, and dxy + dx²−y² − (dxz + dyz)/2 − dz² is +0.01, with z along the axis of Vzz; Ag2's d orbitals hold 9.94 electrons, and dxy + dx²−y² − (dxz + dyz)/2 − dz² is +0.02, with z along the axis of Vzz. These counts move charge from anions to cations, so they compare only between sites with like neighbours, and to about 0.03 electron. A positive imbalance makes Vzz more positive, but uneven p orbitals, which aren't counted, often outweigh it."]}, "run_times": {"this_property": ["r²SCAN single point with electric field gradients (10 atoms, 294 k-points): 13 s on 4 vCPUs (AMD EPYC).", "r²SCAN single point (10 atoms, 294 k-points): 19 s on 4 vCPUs (AMD EPYC).", "Together these used 2.1 vCPU-minutes."]}}